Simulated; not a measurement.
{"formula": "NbFe4Au", "space_group": "F-43m", "property": "optical response and colour of a metal", "method": {"name": "r²SCAN", "program": "dft", "known_error": "In our tests on 21 metals, its reflectance near 633 nm missed the measured one by 4 percentage points in the median, but by 19 to 28 in copper, TiN and AuAl₂, and in an earlier test by 38 in VN."}, "notes": ["The spectrum is that of independent particles, without local fields or spin–orbit coupling. The free electrons' damping isn't calculated, but taken as 0.1 eV. The transitions between bands are smeared by 0.1 eV, and their lifetimes, which would smooth peaks and dips, are left out.", "A reflectance is a flat surface's at normal incidence, and the colour is that of its mirror reflection in daylight. They and ε are means over polarisations. The film is free-standing and has that mean ε, and the sunlight is AM1.5G. The sphere is far smaller than the wavelength, and a value for a range is a mean over photon energy. The dip is the lowest clear local minimum from 390 to 750 nm, and its place is only rough.", "These are the figures of the magnetic order that is given, and can change much with that order. The plasma energy and colour can be far off if the moments are false.", "The lowest plasmon is taken as the first energy at which ε₁ rises through zero with an ε₂ under 2, or under 5 if that zero is sharp.", "The remaining notes are on the crystal's structure and ground state.", "r²SCAN puts the magnetic metals Cr, Fe and Co too low in energy beside many of their compounds, so one that has been made can seem unstable, most of all where that element is among its competing phases.", "r²SCAN can give a metal moments that are too large, or that the real one lacks, and can choose the wrong order."], "values": {"unscreened_plasma_energy_of_free_electrons_eV": 3.47, "lowest_plasmon_eV": null, "interband_onset_eV": null, "reflectance_percent": {"450 nm": 51, "550 nm": 60, "633 nm": 57, "650 nm": 57}, "permittivity_at_633_nm": {"ε1": -0.05, "ε2": 24}, "dip_in_reflectance": {"wavelength_nm": 460, "reflectance_percent": 50}, "interband_ε2": {"0.5 eV": 49, "0.75 eV": 69, "1 eV": 58, "1.25 eV": 39, "1.5 eV": 35, "2 eV": 24, "3 eV": 16, "5 eV": 9.6}, "plasmonic_quality_−ε1/ε2_at_633_nm": 0.0, "colour_CIELAB": {"L*": 81, "a*": -5, "b*": 7, "C*": 8}, "sunlight_absorbed_by_an_opaque_piece_percent": 39, "daylight_through_a_10_nm_film_percent": 18, "absorption_of_a_small_sphere_in_water_um2_per_um3": {"400 to 700 nm": 13, "700 to 1350 nm": 3.8}, "mean_interband_ε2_from_800_to_2500_nm": 52}, "structure": {"cell": {"a": 6.87}, "sites": [["Nb", "4a", 0, 0, 0], ["Fe", "16e", 0.6261, 0.6261, 0.6261], ["Au", "4c", 0.25, 0.25, 0.25]], "relaxed_in": "r²SCAN", "starting_structure": "a calculated one from the Open Quantum Materials Database"}, "ground_state": {"method": "r²SCAN", "program": "dft", "energy_above_hull_meV_per_atom": 35, "magnetic_order": "ferrimagnetic"}, "notes_on_the_results": {"notes": ["The mean ε₁ first rises through zero at 0.39 eV, but with an ε₂ of 55 that is too damped to count as a plasmon. The mean ε has no plasmon up to 24 eV.", "Up to 8 eV, the mean ε₂ of the transitions between bands has a local peak of 70 at 0.8 eV. It is already over 1 at 0.3 eV, the lowest energy that is looked at, so no onset is given.", "The absorption of a small sphere of it in water has no strong, clear peak between 0.5 and 5 eV, but rises to 55 μm² per μm³ by 5 eV. The sphere's plasmon needs ε₁ near −3.5 and a small ε₂."]}, "run_times": {"this_property": ["r²SCAN single point with independent-particle optics (6 atoms, 10×10×10 k-mesh, 51 empty bands, k·p interpolation between the k-points, spin-polarised): 5.2 min on 4 vCPUs (AMD EPYC)."]}}